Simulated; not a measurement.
{"formula": "Mg3V2O8", "space_group": "R-3m", "property": "point defect", "of": {"defect": "Si on V's site"}, "method": {"name": "r²SCAN supercell at one k-point, searched from several starting structures in PBEsol, relaxed in VASP, given its energies by single points in our DFT code, corrected for its size, and set against HSE06's band edges", "program": "VASP 6.6.1 for the supercells' structures, with our DFT code for their energies, our DFT code for the band edges and the permittivity, and pydefect 0.10.1 for the correction", "known_error": "Twenty-four acceptors' levels were 0.26 eV from measured ones on average, and mostly too deep; formation energies were 0.5 eV off for Schottky and Frenkel pairs, nearly all in halides, and a like calculation of neutral oxygen vacancies was 0.8 eV off. All those tests but the oxygen vacancies' had VASP's energies for the supercells, and not our DFT code's. The cells weren't relaxed again in our DFT code, which would usually change the energies only slightly. A capture's relaxation and emission peak are more sensitive to that."}, "notes": ["Charges from +1 to −1 were calculated, in a supercell of 78 atoms whose images lie 9.8 Å apart. There, at one mean-value k-point, away from Γ, VASP relaxed ten defect structures with PBEsol, and then, with r²SCAN, the best at each charge that the defect held. A relaxation stops, often at its first step in the second functional, once it is predicted to gain under 4 meV more in the first or 8 meV in the second, and that gain is counted. One that runs out of steps may have up to 50 meV left. The size correction (after Kumagai and Oba) uses a static permittivity of 8.4 to 9.3 by axis.", "Each charge's spin was chosen at a k-point that splits degenerate levels, and in PBEsol unless another came close there, so a higher one may be the true one. Only the nearest neighbours are listed, so longer bonds may be left out. In such a compound of V, HSE06's gap may be too wide as well as too narrow, and the levels' depths err with it. The edges' error also passes into the formation energies of charged states, and of those with a shallow or localised carrier.", "The remaining notes are on the crystal's structure and ground state.", "In our tests on thirteen oxides of pentavalent V, the gap in r²SCAN was from 13% narrower than the measured one to 30% wider, and more often wider."], "caution": "Some of these results are doubtful; see the notes after them.", "values": {"host_band_gap_eV": 4.98, "stable_charges": [0, -1], "further_charges_may_be_stable": true, "transition_levels": [{"charges": "0/-1", "above_valence_band_eV": 1.36, "below_conduction_band_eV": 3.61}], "formation_energy_with_fermi_level_at_valence_band_top_eV": {"0": 2.54, "-1": 3.91}, "formation_energy_with_fermi_level_in_mid_gap_eV": 1.42, "growth_for_these_energies": {"favours_the_defect": "most", "chemical_potentials_from_elements_at_0_K_eV": {"Si": -7.24, "V": -6.5}, "in_equilibrium_with": ["O₂ gas at 1000 K and 1 bar", "solid Mg₂V₂O₇ from the Materials Project", "solid Mg₂SiO₄ from the Materials Project"]}, "unpaired_electrons": {"0": 1, "-1": 0}, "capture_of_a_carrier": {"charge_before": 0, "captures": "electron", "zero_phonon_line_eV": 3.61, "relaxation_energy_eV": 0.71, "mean_phonon_energy_meV": 67, "huang_rhys_factor": 10.5, "classical_barrier_to_nonradiative_capture_eV": 2.99, "emission_peak_if_radiative_eV": 2.91, "emission_width_at_300_K_eV": 0.55}}, "structure": {"cell": {"a": 5.992, "c": 13.728}, "sites": [["Mg", "9d", 0.5, 0, 0.5], ["V", "6c", 0, 0, 0.3759], ["O", "6c", 0, 0, 0.2445], ["O", "18h", 0.154, 0.846, 0.5824]], "relaxed_in": "r²SCAN", "starting_structure": "a calculated one from the Materials Project"}, "ground_state": {"method": "r²SCAN", "program": "our DFT code", "energy_above_hull_meV_per_atom": 19, "magnetic_order": "none"}, "notes_on_the_results": {"notes": ["Aligned by the mean electrostatic potential, HSE06's valence-band top lies 0.74 eV below r²SCAN's, and its conduction-band bottom 0.54 eV above r²SCAN's, whose gap is 3.69 eV with the supercell's settings. Unless it is said below, a deep level stays put while those edges move, so its depth changes by that edge's shift.", "The formation energies and levels are from single points in our DFT code with r²SCAN, at the same k-point, on the structures that VASP relaxed: the perfect cell's and the defect's at charges of +1, 0 and −1. The elements' energies are our DFT code's too, as the chemical potentials are. The structures, the spins, the orbitals that decide which states count and the relaxation that follows a capture are VASP's. So are r²SCAN's own gap and band edges above, and the energy by which the perfect crystal traps a carrier, which therefore compares only roughly with the energies here.", "At a charge of −1, it has 4 O at 1.65 to 1.72 Å, where V had 4 O at 1.70 to 1.80 Å. At a charge of 0, with one unpaired electron and 73% of the atoms' spin on three O, it has 4 O at 1.65 Å, where V had 4 O at 1.70 to 1.80 Å. At a charge of +1, with two unpaired electrons and 67% of the atoms' spin on three O, it has 4 O at 1.61 to 1.67 Å, where V had 4 O at 1.70 to 1.80 Å.", "At a charge of 0 the defect can capture an electron from the conduction-band bottom, which frees 3.61 eV. The atoms then move, by 1.1 amu^½ Å in mass-weighted distance, and give 0.71 eV to phonons, so the emission peaks at 2.91 eV. Of that relaxation, 0.37 eV is the correction for the cell's size, mostly for the ions' polarisation beyond it. The motion and its forces are only those within the cell. By the forces that set off that motion, the phonons' mean energy is 67 meV, and so the Huang–Rhys factor is 11. That makes the band 0.51 eV wide at half its height in the cold, and 0.55 eV at 300 K. The two states' parabolas cross 3.0 eV up, which is the classical barrier to capture without light. Any error in HSE06's gap passes into these energies. Stiff modes rule the phonons' mean energy, so the Huang–Rhys factor is a lower bound. The electron is taken from its band's edge, though by this method it first traps itself in this crystal, by 0.84 eV, which would lower the zero-phonon line by as much. In our tests in GaN, this method's emission peaks were 0.15 to 0.9 eV too low.", "At a charge of +1, but for the move of the valence-band top to HSE06's, holes are bound hardly more deeply than in the perfect crystal, if at all, and may lie on the host. So that charge isn't counted. Whether a charge more positive than 0 is stable isn't known, since that turns on an energy that this method can't give.", "These numbers aren't settled, and are only for information. With the Fermi level at the valence-band top, the formation energy came out at 1.79 eV at a charge of +1. Counted from the valence-band top, the runs put the level (+1/0) at 0.76 eV.", "O₂ is taken as no richer than at 1000 K and 1 bar, and all else is at 0 K. With the Fermi level less than 1.07 eV below the conduction-band bottom its energy is below zero, so it would form until it had pushed the Fermi level back.", "The remaining notes are on the crystal's structure and ground state.", "The crystal lies 19 meV per atom above another structure of this formula, one from the Materials Project in space group Cmce."]}, "run_times": {"this_property": ["Our DFT code, r²SCAN single point (13 atoms, 4×4×4 k-mesh): 5 s on 4 vCPUs (AMD EPYC).", "Our DFT code, HSE06 single point with band energies (13 atoms, 50 k-points, bands at 4 k-points): 32 s on 16 vCPUs (AMD EPYC).", "Our DFT code, r²SCAN single point with band energies (13 atoms, 5×5×5 k-mesh, bands at 4 k-points): 6 s on 4 vCPUs (AMD EPYC).", "Our DFT code, r²SCAN DFPT Γ-point phonons, permittivity and Born charges with their ground state (13 atoms, 4×4×4 k-mesh, further k-points of its own for the field's response): 18 s on 16 vCPUs (AMD EPYC).", "pydefect, finite-size charge corrections, 12 runs: 2 to 3 s each on 4 vCPUs, summing to 29 s.", "Our DFT code, r²SCAN single point, 4 runs (78 atoms, 1 k-point): from 12 s to 88 s (spin-polarised) on 4 vCPUs (Intel Xeon), summing to 3.7 min.", "Its runs, timed or not, include those on the perfect crystal, and any on an element, but not those behind its hull of competing phases."]}}